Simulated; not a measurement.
{"formula": "EuAgSeF", "space_group": "P4/nmm", "property": "orbital make-up of the electronic states", "method": {"name": "r²SCAN, with Löwdin's projections of the states", "program": "our DFT code", "known_error": "In our tests on 61 crystals, our DFT code and VASP agreed within 0.05 eV on a centre and 1 point on a share nine times in ten, but another choice of orbitals often changes a share by 10 to 60% of itself, and typically moves a centre by 0.1 eV, or by 0.3 for an early metal's d and 0.7 for a metal's p."}, "notes": ["Our DFT code projects the states on free atoms' orbitals, made orthogonal by Löwdin's method, and our own script averages over energy, so counts and shares are approximate.", "A shell's centre is the mean energy of the middle 80% of its filled states, over all its element's atoms, and its marks are the means around their 10% and 90% points. Its count includes its share of the bonds, so a formally empty shell has one too.", "What a shell has below the lowest energy that is counted, as in the 2s bands of N, O and F, is left out, so its count can be short.", "Energies are from the Fermi level, and states are counted down to −12 eV. A shell may have gaps between its marks, so its centre is a mean and needn't be a level. Weight in a distant band can pull a mark far out, and the centre too.", "Densities of states are of both spins, and are converged to about 5%, except beside narrow peaks and in dips. Those at the Fermi level are averaged over about 0.1 eV, so beside a steep edge they take in its tail.", "The rest of the states lies in shells that aren't named, such as most elements' outer s, or in no orbital, as between the atoms. Most metals' empty p shells aren't projected on, so their neighbours' counts and shares take in part of that weight.", "The d shell of Eu is wide enough to take in part of the neighbours' states, so its weight in the filled states and at the Fermi level can be too high.", "These states are calculated without spin–orbit coupling, which would split Eu 4f and Se 4p.", "The remaining notes are on the crystal's structure and ground state.", "r²SCAN can make the volume of a compound of divalent Eu 5% too small.", "r²SCAN can choose the wrong magnetic order in a metal."], "caution": "The crystal's structure or ground state is in some doubt; see the notes after the results.", "structure": {"origin_choice": 2, "cell": {"a": 4.114, "c": 9.318}, "sites": [["Ag", "2a", 0.75, 0.25, 0], ["Eu", "2c", 0.25, 0.25, 0.3475], ["Se", "2c", 0.25, 0.25, 0.7974], ["F", "2b", 0.75, 0.25, 0.5]], "relaxed_in": "r²SCAN", "starting_structure": "a measured one from the Crystallography Open Database"}, "values": {"filled_shells": {"Ag 4d": {"electrons_per_atom": 9.8, "centre_eV": -5.46, "lower_mark_eV": -6.5, "upper_mark_eV": -3.7}, "Eu 5d": {"electrons_per_atom": 0.9, "centre_eV": -5.47, "lower_mark_eV": -7.8, "upper_mark_eV": -2.3}, "Eu 4f": {"electrons_per_atom": 6.9, "centre_eV": -0.12, "lower_mark_eV": -0.2, "upper_mark_eV": 0.0}, "Se 4p": {"electrons_per_atom": 4.8, "centre_eV": -4.08, "lower_mark_eV": -6.4, "upper_mark_eV": -2.5}, "F 2p": {"electrons_per_atom": 5.5, "centre_eV": -7.28, "lower_mark_eV": -7.8, "upper_mark_eV": -6.6}}, "states_at_the_fermi_level_per_eV_per_atom": null, "mean_states_per_eV_per_atom_in_ranges_from_the_fermi_level": {"−1.5 to 0 eV": 1.17, "−0.3 to 0 eV": 5.83, "0 to 0.3 eV": 0.04, "0 to 1.5 eV": 0.24}, "shares_at_the_fermi_level_percent": {"Eu 4f": 97, "Se 4p": 1, "the rest": 1}, "states_at_the_fermi_level_per_eV_per_atom_of_its_element": null}, "ground_state": {"method": "r²SCAN", "program": "our DFT code", "energy_above_hull_meV_per_atom": 16, "magnetic_order": "ferromagnetic", "kind_of_order_is_decided_in_this_method": false}, "notes_on_the_results": {"notes": ["No value is given for the states at the Fermi level, since the states vary too steeply with energy there for an average to describe them.", "Within 1.5 eV of the Fermi level the density of states, per eV and atom and averaged over about 0.1 eV, is highest (7.20) at −0.10 eV. It stays above half of that from −0.23 to −0.03 eV. Unaveraged, it is under 0.002, as in a gap or a very light band, from about −1.87 to −0.37 eV.", "The remaining notes are on the crystal's structure and ground state.", "Going by its formulas, the lowest mixture of competing phases holds more trivalent Eu than the crystal does. r²SCAN binds that ion too weakly, and so puts the crystal too low against that mixture.", "The magnetic order is undecided, since the lowest states are too close to rank with confidence.", "r²SCAN puts europium's filled 4f states too high, which often closes a gap, and then makes its magnetic order unreliable. In that functional the crystal's electrons nearly fill whole bands, so the real one may well be a semiconductor."]}, "run_times": {"this_property": ["Our DFT code, r²SCAN single point with density of states (8 atoms, 324 k-points, 1,792-point k-mesh for the density of states, spin-polarised): 30 s on 16 vCPUs (AMD EPYC)."]}}